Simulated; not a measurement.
{"formula": "NaBeH3", "space_group": "P2_1/c", "property": "spin–orbit splittings at the band edges", "method": {"name": "r²SCAN with spin–orbit coupling", "program": "dft", "known_error": "In our tests on 11 semiconductors with no atom heavier than tellurium, r²SCAN's split-off energies were typically 5% under the measured ones (in Carrier and Wei, arXiv:cond-mat/0403409), while its gaps are usually too narrow, and its spin splittings have had only one test against measurement (Sakano et al., arXiv:1205.3005)."}, "notes": ["The bands, and so the gap, were made self-consistent with spin–orbit coupling, with no atom moved.", "The crystal has an inversion, which with time reversal keeps every level twofold, so no band's spins are split.", "Coordinates of k are in the reciprocal axes of the conventional cell.", "The remaining notes are on the crystal's structure and ground state.", "The gap in r²SCAN is typically 20 to 30% too narrow, by our tests."], "values": {"r²SCAN_gap_without_the_coupling_eV": 5.22, "r²SCAN_gap_with_the_coupling_eV": 5.22, "valence_top_at": "near k = (0.33, 0, −0.58)", "conduction_bottom_at": "near k = (0, 0.35, 0)", "valence_spin_splitting_meV": 0, "valence_spin_splitting_coefficient_α_eV_Å": 0, "conduction_spin_splitting_meV": 0, "conduction_spin_splitting_coefficient_α_eV_Å": 0}, "structure": {"cell": {"a": 5.873, "b": 4.097, "c": 9.75, "beta": 113.81}, "sites": [["Na", "4e", 0.2357, 0.2348, 0.2139], ["Be", "4e", 0.35, 0.6442, 0.9923], ["H", "4e", 0.167, 0.7291, 0.8518], ["H", "4e", 0.3228, 0.7263, 0.1255], ["H", "4e", 0.3953, 0.2137, 0.4946]], "relaxed_in": "r²SCAN", "starting_structure": "a calculated one from the Alexandria database"}, "ground_state": {"method": "r²SCAN", "program": "dft", "energy_above_hull_meV_per_atom": 12, "magnetic_order": "none"}, "notes_on_the_results": {"notes": ["Without the coupling, neither edge is a threefold level that lies clear of the other bands, so no split-off energy is given.", "The remaining notes are on the crystal's structure and ground state.", "The crystal lies 12 meV per atom above another structure of this formula, one from our own calculations in space group P2_12_12_1."]}, "run_times": {"this_property": ["r²SCAN+SOC single point with band energies (20 atoms, 48 k-points, with a search for the band edges over many further k-points): 8 s on 16 vCPUs (AMD EPYC)."]}}